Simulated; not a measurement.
{"formula": "Li2AgRuF8", "space_group": "Cmmm", "property": "magnetic ground state among collinear orders", "method": {"name": "r²SCAN", "program": "dft", "known_error": "On insulators without a U in our tests, it told rightly whether a magnet has a net moment or is an antiferromagnet in 124 of 135, missed measured ordered moments by 0.4 μB on average, and gave an order to 9 of 22 that really have none. Its competing phases and elements may have used any of our builds. Put on one zero, their energies agreed within 0.13 meV per atom in nine of ten, but about one magnetic run in fifty ended in another state."}, "notes": ["The moments are spins alone, and a site's is that within a sphere whose radius is about 0.4 of its atom's shortest bond. That holds only a third to three quarters of a 4d or 5d ion's spin.", "A label such as F1 counts that element's sites, in the structure's order."], "caution": "Some of these results are doubtful; see the notes after them.", "values": {"magnetic_order": "antiferromagnetic", "kind_of_order_is_decided_in_this_method": true, "net_moment_μB_per_formula_unit": 0.0, "site_moments_μB": {"Ag": [0.42, -0.42], "Ru": [1.26, -1.26], "F1": [0.08, -0.08], "F2": [0.13, -0.13], "F3": [0.07, -0.07]}, "list_of_orders": [{"order": "the ground state's order (spins opposed in none of the Ag–Ru pairs at 3.44 Å, half of the Ag–Ag pairs at 4.60 Å and all at 6.36 Å)", "energy_meV_per_magnetic_atom": -4.7}, {"order": "spins opposed in none of the Ag–Ru pairs at 3.44 Å, half of the Ag–Ag pairs at 4.60 Å and none at 6.36 Å", "energy_meV_per_magnetic_atom": -4.5}, {"order": "spins opposed in none of the Ag–Ru pairs at 3.44 Å, all of the Ag–Ag pairs at 4.60 Å and none at 6.36 Å", "energy_meV_per_magnetic_atom": -0.8}, {"order": "parallel spins", "energy_meV_per_magnetic_atom": 0}]}, "structure": {"cell": {"a": 6.362, "b": 6.638, "c": 6.885}, "sites": [["Li", "4k", 0, 0, 0.2119], ["Ag", "2b", 0.5, 0, 0], ["Ru", "2c", 0.5, 0, 0.5], ["F", "4i", 0, 0.1888, 0], ["F", "4j", 0, 0.2187, 0.5], ["F", "8o", 0.2973, 0, 0.2918]], "relaxed_in": "r²SCAN", "starting_structure": "a calculated one from the Alexandria database"}, "ground_state": {"method": "r²SCAN", "program": "dft", "energy_above_hull_meV_per_atom": 43}, "notes_on_the_results": {"notes": ["By their coarse meshes of k-points, the list's energies can be several meV off.", "Spins are parallel out to 3.44 Å, and opposed in half of the Ag–Ag pairs at 4.60 Å and in half of the Ru–Ru pairs at 4.60 Å. The spins form alternating (110) layers, 4.6 Å apart.", "This is the lowest state found from 11 collinear starts. The list's distances and energies, per Ag or Ru atom, are from rougher runs with fewer k-points, on the structure relaxed from parallel spins. With the full k-points, and relaxed only where that promised a gain, this state lies 4.3 meV per Ag or Ru atom below parallel spins. Relaxing this order promised next to no gain, so its structure is the one to which the parallel start relaxed. The list leaves out further states, from +13.5 up. In the list, the state at 0 is a metal.", "Without a U, the gap in r²SCAN of a compound with moments on an open d shell can be several times too narrow.", "The ground state leaves out spin–orbit coupling, which is strong on Ru, and can change or remove the moments, and with them the order and any gap."]}}